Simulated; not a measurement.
{"formula": "CsCu2I3", "space_group": "Cmcm", "property": "band gap", "method": {"name": "HSE06, without phonons or spin–orbit coupling, but for the values that name the coupling", "program": "dft", "known_error": "In our tests on 80 compounds of Cu or Ag, HSE06 missed the measured gap by 0.35 eV on average, and was usually too narrow."}, "notes": ["The change that spin–orbit coupling makes to the gap is from HSE06 made self-consistent with it.", "The remaining notes are on the crystal's structure and ground state.", "r²SCAN binds monovalent Cu in halides too weakly against divalent Cu and the metal, by 0.3 to 0.5 eV for each Cu atom in our tests against measurement. So it makes the real CuCl, CuBr and CuI unstable, and halides with less Cu too stable."], "structure": {"cell": {"a": 10.077, "b": 13.066, "c": 6.178}, "sites": [["Cs", "4c", 0, 0.1625, 0.25], ["Cu", "8e", 0.3709, 0, 0], ["I", "4c", 0, 0.63, 0.25], ["I", "8g", 0.2219, 0.8846, 0.25]], "relaxed_in": "r²SCAN+rVV10", "starting_structure": "a measured one from the Crystallography Open Database"}, "values": {"band_gap_eV": 3.24, "gap_type": "direct", "valence_top_at": "Γ", "conduction_bottom_at": "Γ", "least_direct_gap_eV": 3.24, "band_gap_with_spin_orbit_eV": 3.11, "least_direct_gap_with_spin_orbit_eV": 3.11}, "ground_state": {"method": "r²SCAN+rVV10", "program": "dft", "energy_above_hull_meV_per_atom": 6, "band_gap_eV": 2.35, "band_gap_with_spin_orbit_eV": 2.28, "magnetic_order": "none"}, "run_times": {"this_property": ["HSE06 single point with band energies (12 atoms, 36 k-points, bands at 2 k-points): 28 s on 16 vCPUs (AMD EPYC).", "HSE06 single point (12 atoms, 12 k-points): 8 s on 16 vCPUs (AMD EPYC 9R45).", "HSE06+SOC single point (12 atoms, 12 k-points): 2.1 min on 16 vCPUs (Intel Xeon).", "Together these used 43 vCPU-minutes."]}}